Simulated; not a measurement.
{"formula": "LaYRu4P4", "space_group": "P4/mmm", "property": "Raman spectrum", "method": {"name": "harmonic modes at Γ, from force constants by perturbation theory in r²SCAN", "program": "The DFT code, with our own scripts for the modes and their symmetries", "known_error": "In our tests on 8 metals, half of 23 measured Raman lines were met within 2.1%, but three were 13 to 15% off."}, "notes": ["Only a few kinds of bond are examined in naming a mode's motion, so it may also stretch others.", "The lines' areas aren't calculated.", "The k-points can move a metal's low modes far: in our tests a denser mesh raised one by half in one metal, and made a large imaginary one real in another."], "caution": "Some of these results are doubtful; see the notes after them.", "values": {"lines_allowed_by_symmetry": 8, "strongest_line_cm-1": null, "strongest_line_percent_of_area": null, "strongest_line_efficiency_1e-9_per_cm_per_sr": null, "total_efficiency_1e-9_per_cm_per_sr": null, "lines": [{"frequency_cm-1": 74, "symmetry": "Eg", "kinetic_energy_and_motion": "Ru 78%, P 22%"}, {"frequency_cm-1": 116, "symmetry": "A1g", "kinetic_energy_and_motion": "Ru 84%, P 16%"}, {"frequency_cm-1": 150, "symmetry": "B1g", "kinetic_energy_and_motion": "Ru 100%"}, {"frequency_cm-1": 229, "symmetry": "Eg", "kinetic_energy_and_motion": "Ru 69%, P 31%"}, {"frequency_cm-1": 325, "symmetry": "Eg", "kinetic_energy_and_motion": "P 78%, Ru 22%; stretches Ru–P"}, {"frequency_cm-1": 351, "symmetry": "A1g", "kinetic_energy_and_motion": "P 84%, Ru 16%; stretches Ru–P"}, {"frequency_cm-1": 361, "symmetry": "Eg", "kinetic_energy_and_motion": "P 69%, Ru 31%; stretches Ru–P"}, {"frequency_cm-1": 407, "symmetry": "A1g", "kinetic_energy_and_motion": "P 100%; stretches Ru–P and P–P"}], "optical_modes_by_where_symmetry_allows_them": {"Raman": "3A1g + B1g + 4Eg", "infrared": "4A2u + 5Eu", "neither Raman nor infrared": "B2u"}}, "structure": {"cell": {"a": 4.028, "c": 10.289}, "sites": [["La", "1a", 0, 0, 0], ["Y", "1d", 0.5, 0.5, 0.5], ["Ru", "4i", 0, 0.5, 0.2688], ["P", "2g", 0, 0, 0.3807], ["P", "2h", 0.5, 0.5, 0.1544]], "relaxed_in": "r²SCAN", "starting_structure": "a guess, made by putting other elements into another crystal's structure, and relaxing or resizing it with learned potentials"}, "ground_state": {"method": "r²SCAN", "program": "dft", "energy_above_hull_meV_per_atom": 0, "magnetic_order": "none"}, "notes_on_the_results": {"notes": ["In r²SCAN the crystal has no gap, so any laser would be in resonance.", "A separate calculation of its harmonic spectrum, by frozen waves, found no imaginary mode at its own wavevectors."]}, "run_times": {"this_property": ["r²SCAN DFPT Γ-point phonons with their ground state (10 atoms, 576 k-points): 43 min on 16 vCPUs (Intel Xeon)."]}}